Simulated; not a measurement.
{"formula": "CuScTe2", "space_group": "P2/m", "property": "orbital make-up of the electronic states", "method": {"name": "r²SCAN+rVV10, with Löwdin's projections of the states", "program": "our DFT code", "known_error": "In our tests on 61 crystals, our DFT code and VASP agreed within 0.05 eV on a centre and 1 point on a share nine times in ten, but another choice of orbitals often changes a share by 10 to 60% of itself, and typically moves a centre by 0.1 eV, or by 0.3 for an early metal's d and 0.7 for a metal's p."}, "notes": ["Our DFT code projects the states on free atoms' orbitals, made orthogonal by Löwdin's method, and our own script averages over energy, so counts and shares are approximate.", "A shell's centre is the mean energy of the middle 80% of its filled states, over all its element's atoms, and its marks are the means around their 10% and 90% points. Its count includes its share of the bonds, so a formally empty shell has one too.", "Energies are from the Fermi level, and states are counted down to −12 eV, or −17 for Sc 3d, Te 5s and Te 5p. A shell may have gaps between its marks, so its centre is a mean and needn't be a level. Weight in a distant band can pull a mark far out, and the centre too.", "Densities of states are of both spins, and are converged to about 5%, except beside narrow peaks and in dips. Those at the Fermi level are averaged over about 0.1 eV, so beside a steep edge they take in its tail.", "The rest of the states lies in shells that aren't named, such as most elements' outer s, or in no orbital, as between the atoms. Most metals' empty p shells aren't projected on, so their neighbours' counts and shares take in part of that weight.", "The d shell of Sc is wide enough to take in part of the neighbours' states, so its weight in the filled states and at the Fermi level can be too high.", "These states are calculated without spin–orbit coupling, which would split Te 5p.", "The remaining notes are on the crystal's structure and ground state.", "r²SCAN+rVV10 puts Cu's and Ag's filled d levels too high, so such a compound's gap is typically 0.6 to 1.1 eV too narrow, and can close."], "caution": "The crystal's structure or ground state is in some doubt; see the notes after the results.", "values": {"filled_shells": {"Cu 3d": {"electrons_per_atom": 9.8, "centre_eV": -3.0, "lower_mark_eV": -4.2, "upper_mark_eV": -1.7}, "Sc 3d": {"electrons_per_atom": 1.8, "centre_eV": -2.9, "lower_mark_eV": null, "upper_mark_eV": -1.3}, "Te 5s": {"electrons_per_atom": 1.8, "centre_eV": -11.86, "lower_mark_eV": -12.4, "upper_mark_eV": -9.6}, "Te 5p": {"electrons_per_atom": 4.7, "centre_eV": -3.42, "lower_mark_eV": -5.4, "upper_mark_eV": -1.3}}, "states_at_the_fermi_level_per_eV_per_atom": 0.011, "mean_states_per_eV_per_atom_in_ranges_from_the_fermi_level": {"−1.5 to 0 eV": 0.36, "−0.3 to 0 eV": 0.032, "0 to 0.3 eV": 0.023, "0 to 1.5 eV": 0.6}, "shares_at_the_fermi_level_percent": {"Te 5p": 46, "Sc 3d": 38, "Cu 3d": 10, "the rest": 6}, "states_at_the_fermi_level_per_eV_per_atom_of_its_element": {"Cu 3d": 0.005, "Sc 3d": 0.017, "Te 5s": 0.0, "Te 5p": 0.01}}, "structure": {"cell": {"a": 6.75, "b": 4.16, "c": 7.194, "beta": 91.78}, "sites": [["Cu", "2m", 0.3718, 0, 0.3491], ["Sc", "1a", 0, 0, 0], ["Sc", "1f", 0, 0.5, 0.5], ["Te", "2m", 0.2462, 0, 0.6813], ["Te", "2n", 0.255, 0.5, 0.1654]], "relaxed_in": "r²SCAN+rVV10", "starting_structure": "a calculated one from the Alexandria database"}, "ground_state": {"method": "r²SCAN+rVV10", "program": "our DFT code", "energy_above_hull_meV_per_atom": 29, "magnetic_order": "none"}, "notes_on_the_results": {"notes": ["Part of Sc 3d lies far down, among the s bands, which pull its lower mark down to −7.6 eV, so that isn't given as a value.", "Within 1.5 eV of the Fermi level the density of states, per eV and atom and averaged over about 0.1 eV, is highest (1.62) at the upper end of that range. Within 1.5 eV of the Fermi level it is lowest (0.008) at +0.05 eV.", "The remaining notes are on the crystal's structure and ground state.", "Another structure of this formula, one built by analogy with a form of AgScS₂, in space group R3m, lies 21 meV per atom below the crystal."]}, "run_times": {"this_property": ["Our DFT code, r²SCAN+rVV10 single point with density of states (8 atoms, 270 k-points, 1,440-point k-mesh for the density of states): 72 s on 16 vCPUs (Intel Xeon)."]}}